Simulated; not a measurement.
{"film": "amorphous TiO₂", "gas": "Ne", "method": "Plane-wave PAW DFT in VASP 6.6.1, at Γ, in fixed periodic cells with one neutral molecule or atom of the gas. The learned potential PET-MAD-S 1.6, with D3, proposed the sites and paths, and chose the optimiser's steps. Any structure here was then relaxed on r²SCAN+rVV10's own forces, with a cutoff of 400 eV and VASP's standard PAW datasets for most non-metals. Those settings also gave the vibrations, and leave multiple bonds such as N₂'s about 1% too long. Energies are single points at those structures, with more accurate datasets and a cutoff of 600 eV, in r²SCAN+rVV10, rev-vdW-DF2, PBE0-D3(BJ) and r²SCAN. The last lacks long-range dispersion, and any of them may prefer another site or path than the first's. Spin is assumed to be absent. Energies have no zero-point or thermal term, unless they say so.", "cells": "The film is modelled by 6 periodic cells, with no surface, which were chosen from 8 for a low energy and a wide gap. First the learned potential PET-MAD-S 1.6 quenched them from the melt at a median of about 50 K/ps, with springs to keep hot anions from pairing. r²SCAN, in an earlier build of our DFT code, then aged each by keeping whichever of over 100 local disturbances lowered it, and r²SCAN+rVV10 relaxed it to zero stress. This case tried 5 of them, with their atoms relaxed again in VASP.", "check_against_measurements": "This case has no verdict of its own. r²SCAN+rVV10's medians, with zero-point energy, were compared with measurements by marks that were set beforehand. Plain, melt-quenched amorphous SiO₂ passes, against silica glass. For He, Ne, H₂, O₂, Ar and N₂ the barriers to diffusion are off by 0.11 eV (14%) on average, and the permeabilities, at 200 to 1,000 °C, by a factor of 5. With Kr too, the permeabilities' activation energies are off by 0.16 eV (19%). Ar's barriers are too high, and O₂'s and N₂'s too low. SiO₂ of ordinary density that was built by bond switching is too open: its permeabilities are about 30 times too high, and their activation energies just miss their mark of 25%. A looser set of four barriers to diffusion, whose real films may differ from these cells, is off by 44%, and misses its mark of 35%. He's in amorphous ZrSiO₄ is within 1%, and water's is too low by under 10% in SiO₂ and by about a quarter in porous SiCOH, but H₂'s in hydrogenated carbon is six times too high. Against membranes that probably have pores or defects, with no mark, the activation energies of He and H₂ in SiC:H are six to eight times too high, and in the most methylated SiCOH, He's is about 20% too high and CO₂'s a third of the measured one. So a deposited film may pass a gas far more easily than these cells do.", "known_errors": "These are of the barrier to permeation in r²SCAN+rVV10, with percentages of the values' mean size. A case's cells scatter by 0.42 eV (37%) on average, as a standard deviation, so a median of five is itself rough. In cells of 22 films, nearly all of light elements, eight k-points or single points in a second code (our DFT code) each moved it by under 0.01 eV (under 1%) on average. Relaxing at the final settings moved it by 0.02 eV (1%), mostly through one cell that fell by a fifth. In the learned potential, eight copies of the cell with one molecule lowered it by 0.04 eV (3%) on average, and by up to 0.12 eV, in the 20 that converged. A harder search from another seed gave the same value, to 0.03 eV, in 24 of 28 cells, a lower one in two, a higher one in one, and no path in one. ", "film_alone": {"atoms_in_a_cell": {"O": 72, "Ti": 36}, "density_g_per_cm3": 3.84, "median_gap_at_Γ_eV": {"r²SCAN+rVV10": 3.0, "rev-vdW-DF2": 2.62, "PBE0-D3(BJ)": 4.96, "r²SCAN": 2.99}}, "definitions": "A cell's path is the lowest that was found on which the gas can go on without end, in any one direction, through the periodic film. A window is a narrow place between two voids, and a top is a maximum of the energy along a path. The barrier to permeation is the highest top's energy minus the free gas's, and is negative where the whole path lies below that. The barrier to diffusion is that top's energy minus the cell's lowest site's, for a gas that has come to equilibrium among the sites. The gas has to stay whole, with no new covalent bond, though it may bind to a metal's ion, and H₂O, NH₃, HF and H₂ to any cation. Nothing here includes pinholes, cracks, grain boundaries, pores wider than a cell or transport after a reaction, any of which can carry far more in a real film. The potential searched the windows, dropping any hop in which the gas reacts, and it alone shows that a path joins up. DFT converged those of its tops that could be the highest, and their rivals, and then relaxed to both sides of the highest. A ring is a loop of the film's bonds at that top. The gas is followed in straight lines from the top to the minima on both sides, and may cross the smallest ring well before or after the top, which counts only if that ring is still whole. A larger ring is also named if one was found around the gas at the top. A top's lowest vibration is taken for the one along the path, and is left out. The gas's vibrations are harmonic, with the film held. One whose force constant is negative or under 0.05 eV/Å² is listed as soft, and is raised to that wherever it's used. The film's strain energy is that of its atoms as they stand, with the gas taken away, minus the relaxed film's. Two of the film's atoms count as bonded up to 0.33 Å beyond their covalent radii's sum, but not a metal to a metal, Si or Ge, nor two cations that only share an edge. A bond is listed as broken or made only if their distance also changes by more than 0.5 Å.", "cells_with_a_value": 5, "doubts": ["Some of these results are doubtful; see the notes after them."], "median_barrier_to_permeation_eV": {"r²SCAN+rVV10": 1.94, "rev-vdW-DF2": 2.13, "PBE0-D3(BJ)": 2.11, "r²SCAN": 2.09}, "methods_with_dispersion_agree_on_that": {"on_the_sign": true, "spread_eV": 0.19, "as_a_percent_of_r²SCAN+rVV10's": 10}, "median_barrier_to_diffusion_eV": {"r²SCAN+rVV10": 1.78, "rev-vdW-DF2": 1.75, "PBE0-D3(BJ)": 1.81, "r²SCAN": 1.78}, "r²SCAN+rVV10's_medians_with_the_gas's_zero-point_energy_eV": {"permeation": 1.97, "diffusion": 1.78}, "rough_permeability": {"about": "By transition-state theory at each cell's highest top alone: (kT/h) × (q_top/q_gas) × exp(−E/kT) × L²/(3V) ÷ RT. E is the barrier to permeation with no zero-point energy, L the path's repeat and V the cell's volume. q_top is the partition function of the gas's vibrations there, less the lowest, and q_gas the free ideal gas's in a unit volume, both from the bottoms of their wells. Every method takes r²SCAN+rVV10's vibrations. For a dilute gas, the flux through a film is this times the difference in pressure, divided by the thickness. It leaves out other paths and tops, tunnelling, the film's own motion and any change in the film on heating. It's therefore uncertain by a power of ten at best, and by many where the barrier is high, the film is cold or the cells differ.", "median_log10_of_mol_per_m_s_Pa": {"25 °C": {"r²SCAN+rVV10": -47.2, "rev-vdW-DF2": -50.2, "PBE0-D3(BJ)": -49.9, "r²SCAN": -49.7}, "200 °C": {"r²SCAN+rVV10": -35.0, "rev-vdW-DF2": -36.7, "PBE0-D3(BJ)": -36.7, "r²SCAN": -36.5}, "400 °C": {"r²SCAN+rVV10": -28.8, "rev-vdW-DF2": -29.9, "PBE0-D3(BJ)": -30.0, "r²SCAN": -29.9}}, "r²SCAN+rVV10's_in_each_cell": {"25 °C": [-54.7, -40.8, -47.6, -46.9, -47.2], "200 °C": [-39.7, -30.9, -35.2, -34.6, -35.0], "400 °C": [-32.1, -25.9, -28.9, -28.4, -28.8]}}, "by_cell": {"cell 1": {"search": "The potential tried 73 windows and relaxed 61 hops among 40 sites, in 33,987 force calls. The path repeats after 10.7 Å. DFT was run at 3 of its 5 tops, and at 3 of rival paths.", "highest_top": {"energy_above_the_free_gas_eV": {"r²SCAN+rVV10": 2.37, "rev-vdW-DF2": 2.46, "PBE0-D3(BJ)": 2.79, "r²SCAN": 2.54}, "r²SCAN+rVV10": {"it_is": "a converged saddle", "zero-point_energy_above_the_free_gas's_eV": 0.04, "gas's_wavenumbers_per_cm": [310, 410], "nearest_contacts_Å": "Ne···O 2.19, Ne···Ti 2.30, Ne···O 2.30, Ne···O 2.30, Ne···O 2.35, Ne···O 2.49", "gas's_Bader_charge": -0.06, "from_its_centre_to_the_untouched_film's_nearest_atom_Å": 0.99, "film's_largest_move_Å": "O 1.20", "film's_strain_energy_eV": 1.06, "film's_bonds_changed": {"made": {"Ti–O": 2}}, "film's_atoms_within_4_Å_of_that_centre": "O 1.19 -0.66 1.71; Ti 2.18 0.50 0.54; O -2.02 -0.86 0.70; O -0.66 -0.56 -2.13; O 1.40 1.61 -0.98; O -1.73 1.47 -1.03; Ti -0.11 1.39 -2.13; Ti -0.69 -0.93 2.31; Ti -2.32 -0.38 -1.11; O -0.83 0.79 2.90; O 1.85 -1.68 -2.01; O -0.11 3.22 0.29; O 0.16 -3.34 -0.64; O -0.68 -2.86 1.78; O 3.57 -0.09 -0.32; O 2.72 2.24 0.96; Ti 0.51 -1.31 -3.43; Ti -1.60 -3.41 0.12; O 0.81 0.64 -3.63; O -2.45 -2.51 -1.40; Ti 1.86 3.49 -0.28; O 3.28 0.24 2.25"}}, "barrier_to_diffusion_eV": {"r²SCAN+rVV10": 2.26, "rev-vdW-DF2": 2.15, "PBE0-D3(BJ)": 2.48, "r²SCAN": 2.27}, "the_step_across_that_top_in_r²SCAN+rVV10": {"gas's_move_Å": 5.7, "film's_largest_move_Å": 0.5, "smallest_ring_found_that_the_gas_passes_through": "Ti₄O₄", "top_above_the_minima_on_its_two_sides,_at_the_relaxations'_settings_eV": [1.88, 1.87]}}, "cell 2": {"search": "The potential tried 72 windows and relaxed 15 hops among 25 sites, in 10,525 force calls. The path repeats after 11.0 Å. DFT was run at 1 of its 3 tops, and at 3 of rival paths.", "highest_top": {"energy_above_the_free_gas_eV": {"r²SCAN+rVV10": 1.55, "rev-vdW-DF2": 1.76, "PBE0-D3(BJ)": 1.73, "r²SCAN": 1.7}, "r²SCAN+rVV10": {"it_is": "a converged saddle", "zero-point_energy_above_the_free_gas's_eV": 0.04, "gas's_wavenumbers_per_cm": [270, 390], "nearest_contacts_Å": "Ne···O 2.23, Ne···O 2.25, Ne···O 2.33, Ne···O 2.41, Ne···O 2.54, Ne···Ti 2.54", "gas's_Bader_charge": -0.05, "from_its_centre_to_the_untouched_film's_nearest_atom_Å": 1.64, "film's_largest_move_Å": "O 0.59", "film's_strain_energy_eV": 0.54, "film's_bonds_changed": "none", "film's_atoms_within_4_Å_of_that_centre": "O -2.06 -0.65 0.56; O 2.19 -0.44 -0.32; O 0.27 1.79 -1.46; O 0.36 -0.34 2.36; O -0.97 -0.29 -2.33; Ti -2.33 0.18 -0.99; Ti 1.97 1.39 -0.91; O 2.05 1.55 1.15; Ti 2.14 -0.19 1.83; Ti -1.41 -1.24 2.13; O -2.33 1.88 -0.32; O 2.04 0.59 -2.71; O -0.67 -2.84 1.99; Ti 0.24 0.86 -3.43; O 2.73 -2.03 1.52; O -2.84 -1.81 -1.68; Ti 3.50 -1.72 -0.31"}}, "barrier_to_diffusion_eV": {"r²SCAN+rVV10": 1.6, "rev-vdW-DF2": 1.68, "PBE0-D3(BJ)": 1.65, "r²SCAN": 1.61}, "the_step_across_that_top_in_r²SCAN+rVV10": {"gas's_move_Å": 4.9, "film's_largest_move_Å": 0.2, "smallest_ring_found_that_the_gas_passes_through": "Ti₅O₅", "top_above_the_minima_on_its_two_sides,_at_the_relaxations'_settings_eV": [1.13, 1.61]}}, "cell 3": {"search": "The potential tried 71 windows and relaxed 54 hops among 38 sites, in 25,178 force calls. The path repeats after 10.7 Å. DFT was run at 4 of its 6 tops, and at 4 of rival paths. It found a dip beside the highest, and so searched on beyond that.", "highest_top": {"energy_above_the_free_gas_eV": {"r²SCAN+rVV10": 1.96, "rev-vdW-DF2": 2.1, "PBE0-D3(BJ)": 2.29, "r²SCAN": 2.14}, "r²SCAN+rVV10": {"it_is": "a converged saddle", "zero-point_energy_above_the_free_gas's_eV": 0.04, "gas's_wavenumbers_per_cm": [250, 400], "nearest_contacts_Å": "Ne···O 2.18, Ne···O 2.22, Ne···O 2.33, Ne···O 2.35, Ne···Ti 2.40, Ne···O 2.43", "gas's_Bader_charge": -0.06, "from_its_centre_to_the_untouched_film's_nearest_atom_Å": 1.62, "film's_largest_move_Å": "O 0.82", "film's_strain_energy_eV": 0.77, "film's_bonds_changed": {"made": {"Ti–O": 3}}, "film's_atoms_within_4_Å_of_that_centre": "O 1.96 0.91 0.22; O -1.06 -1.95 -0.13; O -0.87 0.83 2.00; O -1.72 0.89 -1.33; Ti 0.82 1.73 1.45; O 0.95 -0.09 -2.24; Ti -2.11 -1.12 -1.32; O 1.96 -1.99 0.61; Ti 0.40 -2.88 0.49; O -0.04 2.93 0.38; Ti -0.70 0.99 -3.04; Ti -1.87 2.70 -0.76; Ti 2.61 0.84 -1.98; Ti -0.91 -0.78 3.17; O 0.94 -0.57 3.27; O -0.02 -2.69 2.29; O -2.70 2.15 0.81; O -1.52 -0.68 -3.19; Ti 1.53 -1.70 -3.05; O -0.80 2.83 -2.45; O -3.72 -0.84 -0.61; O 2.19 2.60 -1.91; O -2.47 -1.62 2.66"}}, "barrier_to_diffusion_eV": {"r²SCAN+rVV10": 1.78, "rev-vdW-DF2": 1.75, "PBE0-D3(BJ)": 1.93, "r²SCAN": 1.8}, "the_step_across_that_top_in_r²SCAN+rVV10": {"gas's_move_Å": 2.2, "film's_largest_move_Å": 0.8, "smallest_ring_found_that_the_gas_passes_through": "Ti₆O₆", "larger_ring_found_around_the_gas_at_the_top": "Ti₇O₇", "top_above_the_minima_on_its_two_sides,_at_the_relaxations'_settings_eV": [0.12, 0.11]}}, "cell 4": {"search": "The potential tried 71 windows and relaxed 48 hops among 40 sites, in 23,196 force calls. The path repeats after 15.2 Å. DFT was run at 3 of its 7 tops, and at 0 of rival paths.", "highest_top": {"energy_above_the_free_gas_eV": {"r²SCAN+rVV10": 1.94, "rev-vdW-DF2": 2.13, "PBE0-D3(BJ)": 2.11, "r²SCAN": 2.09}, "r²SCAN+rVV10": {"it_is": "the highest of a few structures that were relaxed across the path, as no saddle converged near the proposed one", "zero-point_energy_above_the_free_gas's_eV": 0.04, "gas's_wavenumbers_per_cm": [260, 350], "nearest_contacts_Å": "Ne···O 2.27, Ne···O 2.28, Ne···O 2.33, Ne···Ti 2.66, Ne···Ti 2.71, Ne···O 2.73", "gas's_Bader_charge": -0.06, "from_its_centre_to_the_untouched_film's_nearest_atom_Å": 1.34, "film's_largest_move_Å": "O 0.95", "film's_strain_energy_eV": 1.21, "film's_bonds_changed": {"broken": {"Ti–O": 1}, "made": {"Ti–O": 1}}, "film's_atoms_within_4_Å_of_that_centre": "O 0.06 -0.73 -2.15; O 1.54 0.58 1.58; O -1.89 0.42 1.29; Ti -0.23 -2.40 -1.12; Ti -0.08 0.42 2.68; O -2.24 0.49 -1.49; O 1.70 -1.96 -0.95; Ti 2.17 1.80 0.23; O -1.47 -2.41 0.19; O 2.38 0.84 -1.44; O 0.74 2.87 -0.22; O -0.83 -1.30 2.58; Ti -2.72 1.35 -0.01; Ti 1.93 -0.69 -2.33; Ti -1.01 0.71 -2.95; O -0.39 2.23 2.37; Ti -2.57 -1.36 1.69; O -2.10 3.12 0.22; O -1.17 2.69 -2.41; O 0.59 -3.82 -0.04"}}, "barrier_to_diffusion_eV": {"r²SCAN+rVV10": 1.78, "rev-vdW-DF2": 1.79, "PBE0-D3(BJ)": 1.81, "r²SCAN": 1.78}, "the_step_across_that_top_in_r²SCAN+rVV10": {"gas's_move_Å": 4.0, "film's_largest_move_Å": 0.5, "smallest_ring_found_that_the_gas_passes_through": "Ti₅O₅", "top_above_the_minima_on_its_two_sides,_at_the_relaxations'_settings_eV": [0.74, 1.11]}}, "cell 5": {"search": "The potential tried 71 windows and relaxed 37 hops among 26 sites, in 15,354 force calls. The path repeats after 10.6 Å. DFT was run at 4 of its 6 tops, and at 0 of rival paths.", "highest_top": {"energy_above_the_free_gas_eV": {"r²SCAN+rVV10": 1.93, "rev-vdW-DF2": 2.14, "PBE0-D3(BJ)": 2.09, "r²SCAN": 2.07}, "r²SCAN+rVV10": {"it_is": "a converged saddle", "zero-point_energy_above_the_free_gas's_eV": 0.04, "gas's_wavenumbers_per_cm": [260, 430], "nearest_contacts_Å": "Ne···O 2.18, Ne···O 2.26, Ne···O 2.28, Ne···Ti 2.50, Ne···O 2.61, Ne···Ti 2.64", "gas's_Bader_charge": -0.06, "from_its_centre_to_the_untouched_film's_nearest_atom_Å": 1.79, "film's_largest_move_Å": "O 0.54", "film's_strain_energy_eV": 0.76, "film's_bonds_changed": "none", "film's_atoms_within_4_Å_of_that_centre": "O 0.60 1.59 -1.37; O -1.18 0.03 1.93; O 0.36 -2.10 0.79; Ti 2.07 -1.36 0.30; O -1.85 1.67 -0.79; Ti -0.95 0.81 -2.33; Ti -1.34 -1.64 1.59; O 1.39 -1.80 -1.48; O -0.91 -1.02 -2.35; O 0.34 2.23 1.58; Ti -0.45 2.74 -0.12; O 2.75 0.18 -0.42; Ti -0.31 -2.62 -1.11; O -1.95 -2.23 -0.15; O 2.48 -0.45 2.08; Ti 2.47 1.91 -0.99; Ti -1.11 1.71 2.84"}}, "barrier_to_diffusion_eV": {"r²SCAN+rVV10": 1.71, "rev-vdW-DF2": 1.74, "PBE0-D3(BJ)": 1.73, "r²SCAN": 1.71}, "the_step_across_that_top_in_r²SCAN+rVV10": {"gas's_move_Å": 5.8, "film's_largest_move_Å": 0.3, "smallest_ring_found_that_the_gas_passes_through": "Ti₅O₅", "top_above_the_minima_on_its_two_sides,_at_the_relaxations'_settings_eV": [0.5, 1.11]}}}, "notes_on_the_results": {"doubts": ["In r²SCAN+rVV10 the gas stops in a dip beside cell 3's highest top, and the top beyond that dip wasn't found, so the value is only a lower bound for that path."]}, "run_times": ["r²SCAN+rVV10 relaxation and vibrations of the free gas, in VASP (1 atoms): 50 s on 16 vCPUs (AMD EPYC).", "single points in r²SCAN+rVV10, then rev-vdW-DF2, then r²SCAN, then PBE0-D3(BJ), in VASP, 16 runs (1 to 109 atoms): 209 to 10,439 s each on 16 vCPUs (AMD EPYC, Intel Xeon).", "r²SCAN+rVV10 relaxation of the film alone, in VASP, 10 runs (108 atoms): 381 to 1,286 s each on 16 vCPUs (AMD EPYC, Intel Xeon).", "the search for sites and paths with the learned potential PET-MAD-S 1.6, 5 runs (109 atoms): 2,536 to 4,530 s each on 16 vCPUs (AMD EPYC).", "r²SCAN+rVV10 relaxation of the gas at a site, in VASP, 11 runs (109 atoms): 317 to 911 s each on 16 vCPUs (AMD EPYC, Intel Xeon).", "r²SCAN+rVV10 search for the saddle at a top, in VASP, 26 runs (109 atoms): 538 to 2,997 s each on 16 vCPUs (AMD EPYC, Intel Xeon).", "r²SCAN+rVV10 relaxations from both sides of the highest top, in VASP, 5 runs (109 atoms): 2,077 to 5,077 s each on 16 vCPUs (AMD EPYC, Intel Xeon).", "single points in r²SCAN+rVV10, in VASP, 10 runs (108 atoms): 470 to 1,057 s each on 16 vCPUs (AMD EPYC, Intel Xeon).", "r²SCAN+rVV10 vibrations of the gas in the held film, in VASP, 10 runs (109 atoms): 597 to 1,550 s each on 16 vCPUs (AMD EPYC, Intel Xeon)."]}